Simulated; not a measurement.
{"formula": "C8H16N4S2", "space_group": "P-1", "property": "relaxed structure and formation energy", "method": {"name": "r²SCAN+rVV10", "program": "dft", "known_error": "On molecular and organic crystals with hydrogen in our tests, none with a Hubbard U, it put 14 formation energies 0.1 eV per atom below their measured enthalpies, and made volumes 5% too small, on average. Its competing phases and elements may have used any of our builds. Put on one zero, their energies agreed within 0.13 meV per atom in nine of ten, but about one magnetic run in fifty ended in another state."}, "notes": ["The hull is built from a list of measured and predicted phases of these elements, in the same method. Most of those were relaxed by a learned potential and then loosely by DFT, which in a few left the potential's cell as it was.", "The formation energy leaves out zero-point energy, which matters with so much hydrogen, and in our tests those of compounds rich in N–H bonds lay 0.06 to 0.19 eV per atom below their measured enthalpies.", "The cohesive energy is relative to free atoms, and not to free molecules.", "An organic compound can lie far above the hull and still keep, since its bonds change only over high barriers.", "The groups are judged by their atoms' distances, and leave out bonds to metals.", "A label such as C1 counts that element's sites, in the structure's order.", "The formation energy is relative to graphite, H₂ molecules, N₂ molecules and orthorhombic S₈.", "Our list of phases has no other structure of this formula, so none was compared."], "caution": "Some of these results are doubtful; see the notes after them.", "structure": {"cell": {"a": 5.993, "b": 8.275, "c": 11.964, "alpha": 76.47, "beta": 87.56, "gamma": 70.6}, "sites": [["C", "2i", 0.0319, 0.4317, 0.4633], ["C", "2i", 0.256, 0.1025, 0.7644], ["C", "2i", 0.2948, 0.1851, 0.2029], ["C", "2i", 0.3206, 0.9498, 0.7018], ["C", "2i", 0.3793, 0.0506, 0.1267], ["C", "2i", 0.3533, 0.9588, 0.3753], ["C", "2i", 0.3953, 0.8265, 0.2976], ["C", "2i", 0.4598, 0.5761, 0.0305], ["H", "2i", 0.1058, 0.2168, 0.2184], ["H", "2i", 0.1544, 0.2283, 0.7078], ["H", "2i", 0.1508, 0.0778, 0.8393], ["H", "2i", 0.168, 1.0075, 0.397], ["H", "2i", 0.2307, 0.032, 0.0877], ["H", "2i", 0.2043, 0.4869, 0.9175], ["H", "2i", 0.2278, 0.9915, 0.6178], ["H", "2i", 0.2294, 0.8223, 0.2662], ["H", "2i", 0.3164, 0.2889, 0.3832], ["H", "2i", 0.2748, 0.8376, 0.7522], ["H", "2i", 0.3258, 0.3086, 0.1635], ["H", "2i", 0.3563, 0.4507, 0.4514], ["H", "2i", 0.4069, 0.298, 0.8726], ["H", "2i", 0.4878, 0.093, 0.0582], ["H", "2i", 0.4596, 0.8984, 0.4554], ["H", "2i", 0.5017, 0.307, 0.6564], ["N", "2i", 0.2489, 0.3908, 0.427], ["N", "2i", 0.3719, 0.4035, 0.9132], ["N", "2i", 0.4226, 0.1112, 0.3158], ["N", "2i", 0.4735, 0.1214, 0.8037], ["S", "2i", 0.1659, 0.6564, 0.5669], ["S", "2i", 0.1757, 0.7051, 0.0223]], "relaxed_in": "r²SCAN+rVV10", "before_relaxation": {"source": "a measured one from the Crystallography Open Database", "space_group": "P-1", "cell": {"a": 6.041, "b": 8.351, "c": 12.364, "alpha": 77.83, "beta": 88.56, "gamma": 69.78}, "sites": [["C", "2i", 0.032, 0.4289, 0.4656], ["C", "2i", 0.2607, 0.0918, 0.7716], ["C", "2i", 0.2793, 0.1826, 0.2042], ["C", "2i", 0.3313, 0.9404, 0.7081], ["C", "2i", 0.36, 0.0453, 0.1308], ["C", "2i", 0.3606, 0.9608, 0.3699], ["C", "2i", 0.4119, 0.8244, 0.2959], ["C", "2i", 0.4582, 0.5756, 0.0311], ["H", "2i", 0.1139, 0.2084, 0.2159], ["H", "2i", 0.1567, 0.1973, 0.7254], ["H", "2i", 0.1791, 0.0616, 0.8364], ["H", "2i", 0.1978, 0.9956, 0.3887], ["H", "2i", 0.2259, 0.0275, 0.1023], ["H", "2i", 0.234, 0.463, 0.923], ["H", "2i", 0.2431, 0.9802, 0.6382], ["H", "2i", 0.2656, 0.8143, 0.2759], ["H", "2i", 0.293, 0.307, 0.392], ["H", "2i", 0.2929, 0.8432, 0.7499], ["H", "2i", 0.3024, 0.2888, 0.1672], ["H", "2i", 0.326, 0.443, 0.445], ["H", "2i", 0.404, 0.316, 0.882], ["H", "2i", 0.4405, 0.0871, 0.069], ["H", "2i", 0.4563, 0.9083, 0.4376], ["H", "2i", 0.4879, 0.288, 0.6637], ["N", "2i", 0.243, 0.3907, 0.4273], ["N", "2i", 0.3718, 0.3984, 0.9189], ["N", "2i", 0.4159, 0.115, 0.3118], ["N", "2i", 0.4743, 0.1205, 0.8052], ["S", "2i", 0.1602, 0.666, 0.5558], ["S", "2i", 0.1727, 0.6939, 0.0311]]}}, "values": {"formation_energy_eV_per_atom": -0.101, "energy_above_hull_meV_per_atom": 175, "cohesive_energy_eV_per_atom": 4.25, "band_gap_eV": 1.6, "gap_is_direct": true, "least_direct_gap_eV": 1.6, "density_g_per_cm3": 1.42, "volume_Å3_per_atom": 9.06, "magnetic_order": "none", "covalent_groups_of_non_metals_per_formula_unit": {"C2H4N2S2": 1, "C6H12N2": 1}, "dimensions_of_bonding": 0, "is_polar": false, "nearest_neighbours_Å": {"H–N": 1.02, "C–H": 1.09, "C–N": 1.31, "C–S": 1.67}, "neighbours": {"C1 and C8": "1 N at 1.31 Å, 1 C at 1.53 Å and 1 S at 1.67 to 1.68 Å", "C2, C3, C4, C5, C6 and C7": "2 H at 1.09 Å (107 to 109° apart), 1 N at 1.47 Å and 1 C at 1.55 Å (N–C–C 110°)", "H1, H2, H3, H4, H5, H7, H8, H10, H11, H14, H15 and H16": "1 C at 1.09 Å", "H6 and H12": "1 N at 1.02 Å, facing 1 S at 2.39 to 2.40 Å (N–H···S 114 to 115°)", "H9 and H13": "1 N at 1.05 Å, facing 1 N at 1.76 to 1.77 Å (N–H···N 177 to 178°)", "N1 and N2": "2 H at 1.02 to 1.05 Å (121 to 122° apart) and 1 C at 1.31 Å", "N3 and N4": "3 C at 1.47 Å", "S1 and S2": "1 C at 1.67 to 1.68 Å"}, "lowest_mixture_of_other_formulas": [{"formula": "(NH4)2S", "space_group": "Fm-3m", "share_of_atoms": 0.733, "formation_energy_eV_per_atom": -0.377, "structure_is_from": "OQMD"}, {"formula": "C", "share_of_atoms": 0.267}], "energy_above_that_mixture_meV_per_atom": 175}, "measured": ["Measured at 140 K: a = 6.041 Å, b = 8.351 Å, c = 12.364 Å, α = 77.83°, β = 88.56° and γ = 69.78° (Piotrkowska et al., CrystEngComm, 2008; COD 7202170). The relaxed volume is 4.8% smaller. In the measured cell, the relaxed fractional coordinates put every atom but H within 0.15 Å of its measured place, and every H within 0.33 Å. A measured place of H is often rough, above all where it was found with X-rays, which hardly see H and put it too near the atom that it is bonded to."], "notes_on_the_results": {"notes": ["DFT reaches this structure both by itself and after a learned potential has taken the relaxation's first steps. No distortion of lower symmetry was looked for, except any that an order of spins or orbitals brings, so the crystal may be unstable against one.", "The strongest bonds, judged by their lengths, form separate C₆H₁₂N₂ and C₂H₄N₂S₂ groups, and the shortest contact between those is H–N at 1.76 Å. Between atoms other than H it is N–N at 2.82 Å.", "No moments survive from a start with parallel spins.", "The band gap is direct, at the zone-boundary point k = (0, 0.5, 0). Here k is in the reciprocal axes of the conventional cell.", "In our tests on crystals of molecules, so narrow a gap in r²SCAN+rVV10 was typically 25 to 40% narrower than HSE06's, which may itself be too narrow."]}, "run_times": {"relaxation_and_ground_state": ["The learned potential PET-MAD, first guess at the structure, which DFT may not use (60 atoms): 32 s on 4 vCPUs (Intel Xeon).", "r²SCAN+rVV10 single point, 2 runs (60 atoms, spin-polarised): 9 s (24 k-points) and 16 s (18 k-points) on 16 vCPUs.", "r²SCAN+rVV10 relaxation, 4 runs (60 atoms): from 25 s (24 k-points, 2 steps) to 78 s (24 k-points, 11 steps) on 16 vCPUs (Intel Xeon), summing to 3.1 min.", "r²SCAN+rVV10 single point with band energies, 3 runs (60 atoms, 24 k-points): from 16 s (bands at 109 k-points) to 42 s (bands at 38 k-points) on 16 vCPUs, summing to 79 s.", "Together these used 79 vCPU-minutes."]}}